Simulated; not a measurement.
{"formula": "CaAg2Ga2", "space_group": "P4/nmm", "property": "electric field gradients and quadrupole couplings", "method": {"name": "r²SCAN", "program": "dft", "known_error": "In our tests on 74 crystals, 83 quadrupole couplings of various elements lay typically 10% from the measured ones, and within 25% four times in five, though small ones can be far off."}, "notes": ["The gradients are for atoms at rest. Vzz is the tensor's principal value of largest size. A coupling is the size of eQVzz/h, for the isotope's tabulated quadrupole moment Q (Stone, IAEA, INDC(NDS)-0833, 2021). A site's number counts its element's sites in the structure's order."], "caution": "Some of these results are doubtful; see the notes after them.", "values": {"sites": {"Ca": {"Vzz_1e21_V_per_m2": 1.0, "asymmetry": 0.0, "isotope": "43Ca", "quadrupole_coupling_size_MHz": 0.987, "highest_NQR_line_MHz": 0.211}, "Ag1": {"Vzz_1e21_V_per_m2": null}, "Ag2": {"Vzz_1e21_V_per_m2": -1.86, "asymmetry": 0.0}, "Ga1": {"Vzz_1e21_V_per_m2": -3.8, "asymmetry": 0.0, "Vzz_axis": "along c", "isotope": "69Ga", "quadrupole_coupling_size_MHz": 15.7, "highest_NQR_line_MHz": 7.87}, "Ga2": {"Vzz_1e21_V_per_m2": -1.61, "asymmetry": 0.0, "Vzz_axis": "along c (towards a neighbouring Ag)", "isotope": "69Ga", "quadrupole_coupling_size_MHz": 6.64, "highest_NQR_line_MHz": 3.32}}}, "structure": {"origin_choice": 2, "cell": {"a": 4.282, "c": 11.179}, "sites": [["Ca", "2c", 0.25, 0.25, 0.2507], ["Ag", "2a", 0.75, 0.25, 0], ["Ag", "2c", 0.25, 0.25, 0.6378], ["Ga", "2b", 0.75, 0.25, 0.5], ["Ga", "2c", 0.25, 0.25, 0.8641]], "relaxed_in": "r²SCAN", "starting_structure": "a calculated one from the Alexandria database"}, "ground_state": {"method": "r²SCAN", "program": "dft", "energy_above_hull_meV_per_atom": 76, "magnetic_order": "none"}, "notes_on_the_results": {"notes": ["In 10²¹ V/m², Vzz comes out as −0.22 (asymmetry 0.00) at Ag1. That isn't given as a value, since it changes much with the k-points.", "By Löwdin's projections, Ga1's p orbital along the axis of Vzz holds 0.94 electrons, and the two across it 0.73 each on average; Ga2's p orbital along the axis of Vzz holds 0.88 electrons, and the two across it 0.90 each on average. These counts move charge from anions to cations, so they compare only between sites with like neighbours, and to about 0.03 electron. In our tests such counts followed large changes of a gradient, but not always those of about 10%.", "At Ca and Ag2, a coarser mesh of k-points may change the gradient by up to a quarter, or by 0.04 × 10²¹ V/m² where it is small."]}, "run_times": {"this_property": ["r²SCAN single point with electric field gradients, 2 runs (10 atoms): 15 s (968 k-points) and 34 s (1,960 k-points) on 16 vCPUs (Intel Xeon).", "r²SCAN single point (10 atoms, 384 k-points): 35 s on 4 vCPUs (Intel Xeon).", "Together these used 15 vCPU-minutes."]}}